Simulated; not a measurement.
{"material": "amorphous Si₂N₂O", "defect": "Pb in place of Si", "method": "These results are calculated by density functional theory, in the hybrid HSE06 unless a key names another functional. The film is modelled by 6 periodic cells, with no surface, which were chosen from 32 for a low energy, a wide gap and few dangling bonds. First the learned potential PET-MAD-S 1.6 quenched 1 from the melt at about 60 K/ps, with springs to keep hot anions from pairing; learned NEP potentials quenched 5 from the melt at about 4 K/ps and a chosen density, with springs against gas molecules, and the learned PET-MAD-S 1.6 annealed those. r²SCAN then aged each by keeping whichever of over 100 local disturbances lowered it, and r²SCAN+rVV10 relaxed it to zero stress. Plain r²SCAN then relaxed its atoms once more. Each site is a random Si atom of a cell. The film only relaxes about the defect, and isn't melted or annealed with it, so an impurity that was there during growth may be bonded otherwise. Our plane-wave PAW DFT code relaxed each charge at fixed volume and spin, first in r²SCAN (500 eV) from distorted starts and from the neighbouring charges' structures, and then in HSE06 (450 eV) from the best of those, at the k-point (¼, ¼, ¼), with Γ too for the band edges. Spin–orbit coupling and zero-point motion are left out. Charged cells have Kumagai and Oba's correction, and vertical levels that of Gake et al., both in our own code, with the film's dielectric constants from perturbation theory in r²SCAN, at Γ in one to three of its cells.", "known_error": "In our tests, mostly on vacancies, H and main-group guests in oxides and nitrides, a site's thermodynamic level in HSE06 moved by 0.05 eV in VASP at the same structures (root mean square), by 0.2 in a cell four times as large, and by 0.2 with 60% more starts, which moved a mean of six sites by 0.1. Most hardly moved, and a few by 1 eV or more. Those starts moved HSE06's vertical levels by 0.4 eV, and formation energies in both HSE06 and r²SCAN by 0.2, apart from two sites in Si₃N₄. Where we compared them, HSE06's gaps of such cells lay from about 1.5 eV under measured ones (SiO₂ and AlN) to about 1 over (Nb₂O₅), so whether a level near an edge is in a real film's gap isn't settled.", "check_against_measurements": "We found no measured level of an identified defect in an amorphous nitride. In HSE06, eleven vertical levels in amorphous oxides were 0.9 eV from measured absorption, photoemission and detrapping energies (root mean square), which misses our bar of 0.6, though an absorption also has the attraction that these leave out. The error in a change was 1.2 eV, against 2.1 for predicting none. HSE06's thermodynamic levels in two silicate glasses failed against redox potentials in melts: under 80% of pairs were in order, and changes were worse than predicting none. A melt compensates each charge and these cells don't, and the errors follow the defect's charge, by about 1 eV for each unit.", "definitions": "A level is the Fermi level at which two relaxed charges are equal in energy, whatever barrier lies between them. A vertical level keeps the atoms of its first charge, and has no attraction between electron and hole. Each method's edges are its own highest filled and lowest empty levels of the same cell with nothing added. They can be tail states, and they and the film's own traps can lie on the miscoordinated atoms that a fast quench leaves. U is the level at which a charge gains an electron less that at which it loses one. It is given only at sites where every carrier is on or beside the defect, and the spin on the Pb changes in both steps with no bond between anions made or broken, so its mean needn't be the difference of the mean levels. A carrier counts as spread if under about half of it lies in a sphere of 15 atoms' volume. So small a cell can't hold a shallow, hydrogen-like state. A state with no unpaired electron is spin-restricted. Each method has its own state of each charge, which is the lowest that it found, except that one with a spread carrier has to be 0.7 eV lower to count, and one with a carrier trapped elsewhere 0.5 eV. Charges that weren't tried can be lower, as the film itself can trap further carriers. A bond is any contact within 0.45 Å of the covalent radii's sum that no third atom bridges at over 80°. Formation energies have the Fermi level at the method's own valence edge, and exchange atoms with fcc Pb and Si. They leave out what the glass itself gained, where undoing the defect shows a gain. If the Pb held all the change, its formal valence would be the charge plus 4. An atom's spin or share is that in its Voronoi cell.", "charges_tried": ["+1", "0", "−1", "−2"], "site": "1 of 6", "place_angstrom": [1.65, 9.28, 5.99], "bonds_of_the_Si_that_was_there_in_r2scan": "O at 1.62, N at 1.66, N at 1.69, N at 1.73 Å", "the_host_cells_atoms_by_number_of_bonds_in_r2scan": {"N": {"3": 44}, "O": {"2": 22}, "Si": {"4": 44}}, "structure_before_relaxing_made_from_the_r2scan_host": {"lattice_angstrom": [[11.022, -0.137, 0.061], [-0.137, 10.921, 0.035], [0.061, 0.035, 10.791]], "positions_angstrom": {"N1": [3.45, 0.89, 3.95], "N2": [7.99, 3.3, 9.17], "N3": [1.53, 9.65, 4.34], "N4": [6.12, 5.06, 7.89], "N5": [3.49, 0.44, 9.02], "N6": [10.26, 2.83, 3.14], "N7": [5.55, 7.4, 6.23], "N8": [6.37, 1.04, 4.39], "N9": [5.03, 4.61, 10.49], "N10": [3.64, 9.05, 10.58], "N11": [4.93, 0.68, 6.58], "N12": [4.88, 2.7, 8.5], "N13": [4.54, 2.79, 2.05], "N14": [6.62, 2.12, 0.44], "N15": [1.38, 8.79, 1.58], "N16": [0.16, 9.2, 6.72], "N17": [6.08, 4.74, 2.17], "N18": [4.64, 6.94, 9.14], "N19": [0.5, 1.02, 10.42], "N20": [4.67, 9.4, 4.94], "N21": [1.73, 7.89, 9.53], "N22": [10.86, 1.03, 7.78], "N23": [0.22, 6.28, 5.93], "N24": [6.95, 2.76, 6.6], "N25": [2.53, 2.38, 7.16], "N26": [7.3, 9.43, 4.46], "N27": [10.36, 9.59, 9.31], "N28": [8.84, 5.11, 7.34], "N29": [10.56, 7.89, 3.03], "N30": [3.05, 0.75, 0.91], "N31": [2.53, 7.8, 6.18], "N32": [8.3, 6.75, 2.13], "N33": [10.37, 7.36, 0.24], "N34": [9.1, 0.98, 10.05], "N35": [9.21, 7.87, 5.26], "N36": [0.75, 1.43, 5.12], "N37": [8.6, 5.72, 10.04], "N38": [2.05, 6.96, 3.7], "N39": [0.64, 3.85, 7.04], "N40": [9.26, 0.19, 4.24], "N41": [9.79, 4.44, 0.94], "N42": [3.1, 6.57, 0.95], "N43": [4.09, 9.12, 7.78], "N44": [10.11, 7.2, 8.21], "O45": [8.88, 10.09, 6.84], "O46": [9.87, 9.85, 1.2], "O47": [10.54, 3.34, 9.5], "O48": [2.37, 10.61, 6.56], "O49": [6.84, 0.93, 8.58], "O50": [6.06, 7.17, 3.55], "O51": [3.49, 4.93, 3.18], "O52": [5.25, 3.57, 4.64], "O53": [3.29, 4.76, 8.22], "O54": [2.64, 5.07, 5.75], "O55": [0.96, 5.16, 2.22], "O56": [7.74, 3.3, 3.99], "O57": [2.48, 2.73, 9.91], "O58": [1.22, 2.88, 1.32], "O59": [0.76, 0.7, 2.84], "O60": [7.61, 0.08, 2.02], "O61": [5.17, 0.2, 2.26], "O62": [9.73, 3.52, 5.61], "O63": [5.55, 10.76, 10.72], "O64": [5.86, 6.99, 0.84], "O65": [9.43, 5.41, 3.97], "O66": [7.38, 7.38, 8.23], "Si67": [5.92, 6.76, 7.84], "Si68": [9.25, 3.81, 4.11], "Si69": [10.39, 4.69, 6.56], "Si70": [5.65, 3.52, 0.91], "Si71": [5.9, 1.73, 7.52], "Si72": [6.59, 2.67, 4.93], "Si73": [6.59, 6.4, 2.18], "Si74": [6.31, 0.56, 1.16], "Si75": [4.82, 4.06, 3.15], "Si76": [1.79, 0.45, 4.12], "Si77": [10.37, 7.54, 6.53], "Si78": [-0.01, 8.1, 9.4], "Si79": [3.89, 10.71, 10.58], "Si80": [7.62, 0.06, 3.66], "Si81": [3.29, 2.1, 8.67], "Si82": [8.79, 9.6, 5.28], "Si83": [3.92, 1.23, 2.32], "Si84": [9.26, 6.14, 0.75], "Si85": [4.81, 4.37, 8.78], "Si86": [4.87, 0.24, 4.88], "Si87": [9.22, 4.12, 10.12], "Si88": [6.03, 8.3, 4.73], "Si89": [10.08, 10.69, 10.61], "Si90": [1.87, 6.44, 5.35], "Si91": [4.15, 8.36, 6.25], "Si92": [9.28, 7.0, 3.66], "Si93": [0.86, 2.12, 6.69], "Si94": [7.5, 4.04, 7.65], "Si95": [10.61, 1.26, 3.86], "Si96": [2.34, 4.12, 7.06], "Si97": [3.67, 10.72, 7.55], "Si98": [4.69, 6.29, 10.82], "Si99": [10.53, 1.73, 9.34], "Si100": [10.69, 8.48, 1.47], "Si101": [2.33, 8.04, 0.41], "Si102": [8.66, 6.42, 8.5], "Si103": [7.6, 1.76, 9.76], "Si104": [0.05, 3.86, 1.82], "Si105": [10.28, 10.24, 7.7], "Si106": [1.23, 8.39, 3.25], "Si107": [1.76, 1.75, 0.3], "Si108": [2.42, 5.86, 2.42], "Si109": [3.47, 8.23, 9.07], "Pb110": [1.65, 9.28, 5.99]}}, "gap_in_hse06_ev": 5.14, "gap_in_r2scan_ev": 4.16, "levels": [{"charges": "+1/0", "above_valence_edge_in_hse06_ev": -0.15, "below_conduction_edge_in_hse06_ev": 5.29, "above_valence_edge_in_r2scan_ev": -0.17, "notes_on_hse06": ["Here it lies below the valence edge, so charge +1 is at best metastable.", "Here the spin changes on the atoms beside the Pb, and hardly on the Pb itself."]}, {"charges": "0/−1", "above_valence_edge_in_hse06_ev": 2.17, "below_conduction_edge_in_hse06_ev": 2.96, "above_valence_edge_in_r2scan_ev": 1.31}, {"charges": "−1/−2", "above_valence_edge_in_hse06_ev": 2.01, "below_conduction_edge_in_hse06_ev": 3.13, "above_valence_edge_in_r2scan_ev": 1.4}, {"charges": "0/−2", "above_valence_edge_in_hse06_ev": 2.09, "below_conduction_edge_in_hse06_ev": 3.04, "above_valence_edge_in_r2scan_ev": 1.36}], "vertical_levels": [{"from_charge": "+1", "to_charge": "0", "above_valence_edge_in_hse06_ev": 0.84, "below_conduction_edge_in_hse06_ev": 4.3}, {"from_charge": "0", "to_charge": "−1", "above_valence_edge_in_hse06_ev": 4.04, "below_conduction_edge_in_hse06_ev": 1.1}, {"from_charge": "−1", "to_charge": "−2", "above_valence_edge_in_hse06_ev": 3.05, "below_conduction_edge_in_hse06_ev": 2.09}], "u_by_charge_in_hse06_ev": {"−1": -0.16}, "states_in_hse06": [{"charge": "+1", "unpaired_electrons": 1, "carriers": "on or beside the defect", "formation_energy_in_r2scan_ev": 8.7, "correction_included_in_hse06_ev": 0.45, "bonds_of_the_added_Pb": "N at 2.00, O at 2.01, N at 2.05, N at 2.21, N at 2.59 Å", "atoms_with_most_spin": [{"atom": "N3", "spin": 0.76, "from_the_added_atom_angstrom": 2.2, "bonds": "Si at 1.74, Si at 1.79, Pb at 2.21 Å"}], "other_minima": [{"uncorrected_energy_over_this_in_hse06_ev": -0.35, "unpaired_electrons": 1, "carriers": "some trapped elsewhere in the film"}, {"uncorrected_energy_over_this_in_hse06_ev": -0.28, "unpaired_electrons": 1, "carriers": "some trapped elsewhere in the film"}], "unpaired_electrons_tried_in_either_method": [1], "starts": {"HSE06": 4, "r²SCAN": 21}, "largest_force_ev_per_angstrom": 0.042, "relaxed_positions_of_atoms_that_moved_over_0.15_angstrom": {"N7": [5.71, 7.46, 6.27], "N16": [-0.35, 9.31, 6.48], "N22": [10.71, 1.04, 7.77], "N31": [2.8, 7.36, 6.23], "N35": [9.01, 7.77, 5.24], "N43": [3.9, 9.14, 7.69], "O45": [8.56, 10.14, 6.88], "O48": [2.36, 10.89, 6.55], "O54": [2.51, 4.82, 5.61], "Si77": [10.17, 7.46, 6.48], "Si90": [1.86, 6.26, 5.29], "Si105": [9.97, 10.3, 7.72], "Pb110": [1.63, 9.02, 6.44]}}, {"charge": "0", "unpaired_electrons": 0, "lowest_of_the_charges_tried_at_fermi_levels": "below 2.09 eV", "formation_energy_in_r2scan_ev": 8.53, "bonds_of_the_added_Pb": "O at 2.00, N at 2.03, N at 2.06, N at 2.07 Å", "unpaired_electrons_tried_in_either_method": [0], "starts": {"HSE06": 2, "r²SCAN": 22}, "largest_force_ev_per_angstrom": 0.007, "relaxed_positions_of_atoms_that_moved_over_0.15_angstrom": {"N3": [1.62, 9.66, 4.21], "N7": [5.7, 7.45, 6.27], "N16": [-0.4, 9.3, 6.45], "N31": [2.78, 7.39, 6.24], "N35": [9.0, 7.74, 5.23], "N43": [3.94, 9.14, 7.7], "O45": [8.55, 10.15, 6.89], "O48": [2.26, 10.9, 6.74], "O54": [2.53, 4.84, 5.63], "Si77": [10.18, 7.44, 6.47], "Si90": [1.87, 6.27, 5.29], "Si105": [9.98, 10.29, 7.71], "Pb110": [1.6, 9.09, 6.19]}}, {"charge": "−1", "unpaired_electrons": 1, "carriers": "on or beside the defect", "formation_energy_in_r2scan_ev": 9.84, "correction_included_in_hse06_ev": 0.06, "bonds_of_the_added_Pb": "O at 2.07, N at 2.15, N at 2.20, N at 2.44 Å", "atoms_with_most_spin": [{"atom": "N31", "spin": 0.31, "from_the_added_atom_angstrom": 2.2, "bonds": "Si at 1.70, Si at 1.76, Pb at 2.20 Å"}, {"atom": "Pb110", "spin": 0.28}, {"atom": "N16", "spin": 0.13, "from_the_added_atom_angstrom": 2.4, "bonds": "Si at 1.77, Si at 1.78, Si at 1.85, Pb at 2.44 Å"}, {"atom": "O48", "spin": 0.11, "from_the_added_atom_angstrom": 2.1, "bonds": "Si at 1.63, Pb at 2.07 Å"}], "other_minima": [{"uncorrected_energy_over_this_in_hse06_ev": -0.27, "unpaired_electrons": 1, "carriers": "some trapped elsewhere in the film"}], "unpaired_electrons_tried_in_either_method": [1], "starts": {"HSE06": 2, "r²SCAN": 14}, "largest_force_ev_per_angstrom": 0.03, "relaxed_positions_of_atoms_that_moved_over_0.15_angstrom": {"N7": [5.83, 7.48, 6.32], "N16": [-0.92, 9.34, 6.26], "N26": [7.52, 9.47, 4.67], "N31": [2.92, 7.35, 6.16], "N35": [8.61, 7.14, 5.19], "N40": [9.21, 0.46, 4.3], "O45": [8.49, 10.76, 7.05], "O48": [2.29, 10.91, 6.65], "O50": [6.37, 7.06, 3.66], "O51": [3.59, 5.05, 3.16], "O54": [2.48, 4.85, 5.59], "O55": [1.07, 5.09, 2.1], "O65": [9.7, 5.24, 3.63], "O66": [7.46, 7.39, 8.36], "Si77": [9.96, 7.43, 6.33], "Si82": [8.83, 10.16, 5.54], "Si88": [6.96, 7.84, 5.01], "Si91": [4.35, 8.37, 6.08], "Si92": [9.25, 6.79, 3.56], "Si105": [9.93, 10.37, 7.75], "Pb110": [1.49, 9.01, 6.46]}}, {"charge": "−2", "unpaired_electrons": 0, "carriers": "on or beside the defect", "lowest_of_the_charges_tried_at_fermi_levels": "above 2.09 eV", "formation_energy_in_r2scan_ev": 11.24, "correction_included_in_hse06_ev": 0.63, "bonds_of_the_added_Pb": "O at 2.19, N at 2.25, N at 2.27, N at 2.57 Å", "unpaired_electrons_tried_in_either_method": [0, 2], "starts": {"HSE06": 1, "r²SCAN": 44}, "largest_force_ev_per_angstrom": 0.016, "relaxed_positions_of_atoms_that_moved_over_0.15_angstrom": {"N3": [1.42, 9.54, 4.51], "N7": [5.84, 7.5, 6.33], "N16": [-1.04, 9.34, 6.27], "N23": [0.13, 6.37, 5.83], "N26": [7.52, 9.49, 4.65], "N27": [10.22, 9.57, 9.25], "N31": [2.95, 7.35, 6.13], "N35": [8.58, 7.13, 5.18], "N40": [9.23, 0.46, 4.27], "N43": [3.97, 9.12, 7.66], "O45": [8.49, 10.87, 7.03], "O48": [2.41, 10.92, 6.39], "O50": [6.34, 7.07, 3.66], "O54": [2.43, 4.84, 5.58], "O55": [1.09, 5.08, 2.06], "O59": [0.87, 0.61, 3.01], "O65": [9.73, 5.23, 3.63], "O66": [7.44, 7.39, 8.39], "Si76": [1.86, 0.31, 4.46], "Si77": [9.93, 7.46, 6.33], "Si82": [8.8, 10.19, 5.54], "Si88": [6.94, 7.87, 5.0], "Si91": [4.33, 8.34, 6.05], "Si92": [9.24, 6.78, 3.57], "Si97": [3.68, 10.77, 7.4], "Si105": [9.9, 10.38, 7.73], "Pb110": [1.46, 8.97, 6.69]}}]}